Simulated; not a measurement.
{"formula": "K3Nd(C2O4)3·3H2O", "space_group": "P-1", "property": "effective masses", "method": {"name": "r²SCAN+rVV10 without spin–orbit coupling or phonons, as the bare bands' conductivity masses, averaged over each edge's carriers at 300 K", "program": "Our DFT code and BoltzTraP2 26.3.1"}, "notes": ["A carrier's mass is the harmonic mean over directions.", "The distance to the next band is the least at one k-point, among the states within 0.1 eV of the edge.", "A density-of-states mass gives the effective density of states at 300 K, and can lie under the conductivity mass where a band isn't parabolic.", "Real 4f levels, which are left out, can lie within the gap, and then take the place of a band edge.", "Values are capped at 50 mₑ. A heavier mass is only rough, and the interpolation's noise can make it far too light.", "Coordinates of k are in the reciprocal axes of the conventional cell.", "The remaining notes are on the crystal's structure and ground state.", "Nd is calculated as trivalent, with its 4f electrons held in the core, so their moment and levels are left out. Its PAW file is pslibrary's, regenerated with an added f projector that was set by agreement with VASP.", "The gap in r²SCAN+rVV10 is usually too narrow, but the 4f levels that are left out, above all Pr's and Tb's, can really lie inside a wide gap, and make the real one narrower still."], "caution": "Some of these results are doubtful; see the notes after them.", "structure": {"cell": {"a": 8.405, "b": 9.261, "c": 9.626, "alpha": 97.77, "beta": 90, "gamma": 95.8}, "sites": [["K", "2i", 0.0472, 0.3137, 0.387], ["K", "2i", 0.2932, 0.1385, 0.1105], ["K", "2i", 0.3438, 0.7905, 0.3027], ["Nd", "2i", 0.2317, 0.3544, 0.7732], ["H", "2i", 0.1383, 0.8557, 0.9747], ["H", "2i", 0.2731, 0.101, 0.5289], ["H", "2i", 0.2728, 0.7616, 0.9967], ["H", "2i", 0.3775, 0.2363, 0.4933], ["H", "2i", 0.3764, 0.0103, 0.7964], ["H", "2i", 0.4289, 0.8859, 0.6898], ["C", "2i", 0.0353, 0.4594, 0.0568], ["C", "2i", 0.0356, 0.9281, 0.3215], ["C", "2i", 0.0696, 0.0194, 0.7912], ["C", "2i", 0.3259, 0.6183, 0.5985], ["C", "2i", 0.4701, 0.5769, -0.0005], ["C", "2i", 0.4929, 0.5806, 0.6474], ["O", "2i", 0.0005, 0.798, 0.3466], ["O", "2i", 0.0084, 0.5068, 0.8192], ["O", "2i", 0.026, 0.9005, 0.8328], ["O", "2i", 0.1302, 0.367, 0.0171], ["O", "2i", 0.1476, 0.0161, 0.375], ["O", "2i", 0.1938, 0.1036, 0.8324], ["O", "2i", 0.2139, 0.5142, 0.5906], ["O", "2i", 0.2136, 0.8374, 0.0466], ["O", "2i", 0.3112, 0.7442, 0.573], ["O", "2i", 0.3404, 0.1863, 0.5738], ["O", "2i", 0.3516, 0.5849, 0.9232], ["O", "2i", 0.3904, 0.3244, 0.3506], ["O", "2i", 0.4554, 0.3163, 0.925], ["O", "2i", 0.4707, 0.9642, 0.7631], ["O", "2i", 0.4954, 0.4544, 0.682]], "relaxed_in": "r²SCAN+rVV10", "starting_structure": "a calculated one from the Materials Project"}, "values": {"electron_mass_mₑ": 42, "electron_masses_by_direction_mₑ": {"at 9° from [10−1]": 28, "along [101]": 29, "normal to the ac plane": "over 50"}, "electron_density_of_states_mass_mₑ": 13, "effective_density_of_conduction_states_at_300_K_per_cm3": 1.1e+21, "conduction_bottom_at": "zone-boundary point k = (0, 0, 0.5)", "distance_to_the_next_conduction_band_eV": 0.3, "hole_mass_mₑ": 29, "hole_masses_by_direction_mₑ": {"at 5° from [01−1]": 16, "at 23° from the normal to the bc plane": 36, "at 11° from [1−1−1]": "over 50"}, "hole_density_of_states_mass_mₑ": 11, "effective_density_of_valence_states_at_300_K_per_cm3": 9e+20, "valence_top_at": "zone-boundary point k = (0, 0.5, 0)", "distance_to_the_next_valence_band_eV": 0.0}, "ground_state": {"method": "r²SCAN+rVV10", "program": "our DFT code", "energy_above_hull_meV_per_atom": 54, "magnetic_order_without_4f_moments": "none"}, "notes_on_the_results": {"notes": ["Electrons, whose edge lies at the zone-boundary point k = (0, 0, 0.5): 27.5 mₑ at 9° from [10−1], 29.1 along [101] and 3900 normal to the ac plane, with a harmonic mean of 42.3. Their density-of-states mass, with all bands and valleys, is 12.6 mₑ. At the edge's own wavevector, the next band lies 0.44 eV higher. Among the states within 0.1 eV of the edge, that vertical distance falls to about 0.30 eV.", "Holes, whose edge lies at the zone-boundary point k = (0, 0.5, 0): 16.0 mₑ at 5° from [01−1], 36.3 at 23° from the normal to the bc plane and 68 at 11° from [1−1−1], with a harmonic mean of 28.6. Their density-of-states mass, with all bands and valleys, is 10.8 mₑ. At the edge's own wavevector, the next band lies 0.09 eV lower. Among the states within 0.1 eV of the edge, that vertical distance falls to zero."], "on_the_method": {"known_error": "We have no test on bands as narrow as its electrons' and holes', whose masses depend strongly on the functional, and whose real carriers often hop as small polarons."}}, "run_times": {"this_property": ["Our DFT code, r²SCAN+rVV10 single point with band energies, 4 runs (62 atoms, 18 k-points): from 35 s (bands at 42 k-points) to 1.9 min (bands at 320 k-points) on 16 vCPUs (AMD EPYC), summing to 5.2 min.", "BoltzTraP2, band interpolation and Boltzmann transport (62 atoms, 12 bands, 105 irreducible k-points): 3 s on 4 vCPUs (Intel Xeon).", "Together these used 83 vCPU-minutes."]}}